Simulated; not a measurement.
{"formula": "Gd2In", "space_group": "P6_3/mmc", "property": "relaxed structure and formation energy", "method": {"name": "r²SCAN", "program": "dft", "known_error": "On alloys and other crystals with few anions or none in our tests, it missed measured formation enthalpies by 0.05 eV per atom and volumes by 1.5% on average. Its competing phases and elements may have used one too. Put on one zero, their energies agreed within 0.13 meV per atom in nine of ten, but about one magnetic run in fifty ended in another state."}, "notes": ["A learned potential took the relaxation's first steps, and DFT finished it. No distortion of lower symmetry was looked for, except any that an order of spins or orbitals brings, so the crystal may be unstable against one.", "The hull is built from a list of measured and predicted phases of these elements, in the same method. Most of those were relaxed by a learned potential and then loosely by DFT, which in a few left the potential's cell as it was.", "The states at the Fermi level are averaged over about 0.1 eV.", "A label such as Gd1 counts that element's sites, in the structure's order.", "The formation energy is relative to ferromagnetic hcp Gd and tetragonal In.", "Our list of phases has no other structure of this formula, so none was compared.", "r²SCAN can choose the wrong magnetic order in a metal."], "caution": "Some of these results are doubtful; see the notes after them.", "values": {"formation_energy_eV_per_atom": -0.482, "energy_above_hull_meV_per_atom": 0, "cohesive_energy_eV_per_atom": 3.96, "band_gap_eV": 0.0, "states_at_fermi_level_per_eV_per_atom": 0.85, "unenhanced_sommerfeld_coefficient_mJ_per_K2_per_mol_of_atoms": 2.0, "density_g_per_cm3": 8.23, "volume_Å3_per_atom": 28.86, "magnetic_order": "ferromagnetic", "kind_of_order_is_decided_in_this_method": false, "net_moment_μB_per_formula_unit": 15.33, "dimensions_of_bonding": 3, "is_polar": false, "nearest_neighbours_Å": {"Gd–In": 3.14, "Gd–Gd": 3.38}, "neighbours": {"Gd1": "8 Gd (2 at 3.38 and 6 at 3.57 Å) and 6 In at 3.57 Å", "Gd2": "5 In (3 at 3.14 and 2 at 3.38 Å) and 6 Gd at 3.57 Å", "In": "11 Gd (3 at 3.14, 2 at 3.38 and 6 at 3.57 Å)"}, "lowest_mixture_of_other_formulas": [{"formula": "Gd3In2", "space_group": "P4/mbm", "share_of_atoms": 0.556, "formation_energy_eV_per_atom": -0.525, "structure_is_by_analogy": true}, {"formula": "Gd3In", "space_group": "Pm-3m", "share_of_atoms": 0.444, "formation_energy_eV_per_atom": -0.379, "structure_is_from": "the Materials Project"}], "energy_above_that_mixture_meV_per_atom": -22}, "measured": ["Measured at an unlisted temperature: a = 5.413 Å and c = 6.756 Å (Palenzona, Journal of the Less-Common Metals 16, 379, 1968; COD 1522649). The relaxed volume is 1.0% larger.", "The measured magnetic order is antiferromagnetic, from the magnetisation, below 100 K, with another order above it (Jee et al., Journal of Applied Physics, 1996).", "The measured Curie temperature is 187 K, with a metamagnetic phase below 99.5 K, by magnetisation and resistivity, on a polycrystal (McAlister, Journal of Physics F: Metal Physics, 1984).", "A real order can be non-collinear, or repeat over a longer distance than any of the few arrangements that are calculated.", "Measured: volume 28.57 Å³/atom (diffraction)."], "structure": {"cell": {"a": 5.438, "c": 6.762}, "sites": [["Gd", "2a", 0, 0, 0], ["Gd", "2c", "1/3", "2/3", 0.25], ["In", "2d", "1/3", "2/3", 0.75]], "relaxed_in": "r²SCAN", "before_relaxation": {"source": "a measured one from the Crystallography Open Database", "space_group": "P6_3/mmc", "cell": {"a": 5.413, "c": 6.756}, "sites": [["Gd", "2a", 0, 0, 0], ["Gd", "2c", "1/3", "2/3", 0.25], ["In", "2d", "1/3", "2/3", 0.75]]}}, "notes_on_the_results": {"notes": ["The relaxed crystal is itself among the listed phases, one from the Materials Project, and the Materials Project or the COD lists a sample in its space group.", "The magnetic order is undecided, since the lowest states are too close to rank with confidence."]}, "run_times": {"relaxation_and_ground_state": ["r²SCAN single point, 9 runs (6 atoms, spin-polarised): from 8 s (100 k-points) to 41 s (1,152 k-points) on 4 vCPUs (AMD EPYC), summing to 3.1 min.", "r²SCAN single point, 7 runs (spin-polarised): from 13 s (12 atoms, 192 k-points, light settings) to 99 s (24 atoms, 288 k-points) on 16 vCPUs (AMD EPYC), summing to 4.1 min.", "r²SCAN relaxation, 3 runs (spin-polarised, 5 steps): from 11 s (6 atoms, 294 k-points) to 56 s (24 atoms, 60 k-points) on 16 vCPUs (AMD EPYC), summing to 86 s.", "r²SCAN single point with band energies (6 atoms, 1,152 k-points, bands at 114 k-points, spin-polarised): 18 s on 16 vCPUs (AMD EPYC).", "Together these used 1.8 vCPU-hours."]}}